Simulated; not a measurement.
{"formula": "NaBa6", "space_group": "P-1", "property": "plasma frequency and Fermi velocity", "method": {"name": "r²SCAN", "program": "The DFT code and BoltzTraP2 26.3.1", "known_error": "In our tests on 28 metals, its plasma frequencies missed the measured ones by 13% in the median and were mostly too high, most of all in the magnets Fe and FeSn, at 1.7 and 2.6 times the measured."}, "notes": ["BoltzTraP2 interpolated the bands from 706 irreducible k-points. The sums over the Fermi surface are at 300 K, without spin–orbit coupling. The plasma frequency is Drude's, unscreened. All electrons are taken to have one mean free path λ, which isn't calculated. Correlations that make electrons heavier are left out.", "These are the figures of the magnetic order that is given, and can change much with that order."], "caution": "The crystal's structure or ground state is in some doubt; see the notes after the results.", "structure": {"cell": {"a": 4.442, "b": 10.719, "c": 10.868, "alpha": 116.4, "beta": 100.96, "gamma": 95.59}, "sites": [["Na", "1a", 0, 0, 0], ["Ba", "2i", 0.1534, 0.5804, 0.8563], ["Ba", "2i", 0.2301, 0.1348, 0.7233], ["Ba", "2i", 0.4849, 0.7187, 0.5628]], "relaxed_in": "r²SCAN", "starting_structure": "a calculated one from the Alexandria database"}, "values": {"plasma_frequency_eV": 1.52, "rms_fermi_velocity_1e5_m_per_s": 2.62, "resistivity_times_mean_free_path_1e-16_ohm_m2": 61.2, "lowest_plasma_frequency_eV": 1.4, "highest_plasma_frequency_eV": 1.62, "resistivity_times_mean_free_path_along_best_axis_1e-16_ohm_m2": 57.7, "resistivity_times_mean_free_path_along_worst_axis_1e-16_ohm_m2": 65.9}, "ground_state": {"method": "r²SCAN", "program": "dft", "energy_above_hull_meV_per_atom": 20, "magnetic_order": "ferromagnetic", "kind_of_order_is_decided_in_this_method": false}, "notes_on_the_results": {"notes": ["The plasma frequency is 1.62 eV at 14° from the normal to the ac plane, 1.52 at 13° from [101] and 1.40 at 10° from a, with a root mean square of 1.52.", "The resistivity times λ is 57.7 × 10⁻¹⁶ Ω m² at 18° from the normal to the ac plane, 60.8 at 13° from [101] and 65.9 at 14° from a, with a harmonic mean of 61.2.", "The mean plasma frequency is 0.98 eV for the majority spin and 1.16 eV for the minority spin, which add in squares. In these sums the two spins have 0.48 and 0.33 states per eV and atom, with root-mean-square velocities of 2.21 and 3.13 × 10⁵ m/s. With one relaxation time, the current's spin polarisation is 16%, in favour of the minority spin.", "The remaining notes are on the crystal's structure and ground state.", "The crystal's relaxation began in space group R-3 with 7 atoms in the primitive cell, and didn't keep that symmetry.", "The magnetic order is undecided, since a rougher run with opposed spins, which are slight within the atomic spheres, ended near or below parallel spins and wasn't followed up. DFT often gives a metal weak moments that the real one lacks, so this one's may not be real."]}, "run_times": {"this_property": ["r²SCAN single point with band energies, 5 runs (7 atoms, 256 k-points, spin-polarised): from 2.1 min (bands at 320 k-points) to 3.7 min (bands at 706 k-points) on 16 vCPUs (Intel Xeon), summing to 14 min.", "BoltzTraP2, band interpolation and Boltzmann transport, 3 runs (7 atoms, 14 bands): from 3 s (272 irreducible k-points) to 5 s (706 irreducible k-points) on 4 vCPUs (AMD EPYC), summing to 12 s.", "Together these used 3.7 vCPU-hours."]}}